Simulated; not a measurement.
{"formula": "Cd3SeS2", "space_group": "Fdd2", "property": "point defect", "of": {"defect": "Se on Cd's site", "site": ["Cd", "16b", 0.007, 0.0815, 0.5045]}, "method": {"name": "HSE06 supercell at one k-point, with the atoms held where r²SCAN+rVV10 left them after a search in PBEsol, and corrected for its size", "program": "VASP 6.6.1, with our DFT code for the band gap and the permittivities, and pydefect 0.10.1 for the correction"}, "notes": ["Only the nearest neighbours are listed, so longer bonds may be left out.", "The remaining notes are on the crystal's structure and ground state.", "The gap in r²SCAN+rVV10 is typically 20 to 30% too narrow, by our tests."], "caution": "Some of these results are doubtful; see the notes after them.", "values": {"host_band_gap_eV": 1.89, "stable_charges": [2, 1, 0], "transition_levels": [{"charges": "+2/+1", "above_valence_band_eV": 0.36, "below_conduction_band_eV": 1.53}, {"charges": "+1/0", "above_valence_band_eV": 0.59, "below_conduction_band_eV": 1.3}]}, "structure": {"cell": {"a": 8.391, "b": 25.18, "c": 11.857}, "sites": [["Cd", "16b", 0.0003, 0.2462, 0], ["Cd", "16b", 0.007, 0.0815, 0.5045], ["Cd", "16b", 0.0073, 0.4174, 0.5066], ["Se", "16b", 0.0007, 0.3317, 0.1283], ["S", "8a", 0, 0, 0.1292], ["S", "8a", 0, 0, 0.6293], ["S", "16b", 0.0004, 0.1656, 0.1284]], "relaxed_in": "r²SCAN+rVV10", "starting_structure": "a calculated one from the Alexandria database"}, "ground_state": {"method": "r²SCAN+rVV10", "program": "our DFT code", "energy_above_hull_meV_per_atom": 5, "magnetic_order": "none"}, "notes_on_the_results": {"notes": ["Charges from +4 to −2 were calculated, in a supercell of 72 atoms whose images lie 11.9 Å apart. There, at one mean-value k-point, away from Γ, VASP relaxed 29 defect structures with PBEsol, and then, with r²SCAN+rVV10, the best at each charge that the defect held. A relaxation stops, often at its first step in the second functional, once it is predicted to gain under 4 meV more in the first or 8 meV in the second, and that gain is counted. One that runs out of steps may have up to 50 meV left. The size correction (after Kumagai and Oba) uses a static permittivity of 9.3. Of three sites it is on the one that is lowest at a charge of +4, by 0.22 and 0.25 eV in PBEsol. Its other charges were started only there, and on another site its levels may differ.", "VASP then ran HSE06 on five of the defect's structures and on the perfect cell, with the atoms held. Those are the states that were stable in r²SCAN or might become so, and the hybrid hasn't tested any other charge. The valence-band top is the perfect cell's highest level, moved by r²SCAN's step from its k-point to the true top, and the gap of 1.9 eV is HSE06's by our DFT code.", "As the Fermi level rises through the gap, the defect's charge goes from +2 to +1, then 0. (+2/+1) lies 0.36 eV above the valence-band top and 1.53 eV below the conduction-band bottom. (+1/0) lies 0.59 eV above the valence-band top and 1.30 eV below the conduction-band bottom. No negative state was found to be stable in the gap (though the crossing (0/−1) lies only 0.01 eV inside the conduction band).", "Counting from the valence-band top, the study from r²SCAN+rVV10's energies, in the same gap, has (+2/+1) at 0.33 eV; (+1/0) at 0.64 eV; (0/−1) at 1.75 eV; (−1/−2) at 1.88 eV.", "At a charge of +2, it has 2 S at 2.47 Å and 2 Se at 2.52 to 2.58 Å, where Cd had 2 S at 2.53 Å and 2 Se at 2.63 Å. At a charge of +1, with one unpaired electron and 77% of the atoms' spin on one Se and one S, it has 1 S at 2.44 Å and 2 Se at 2.50 to 2.59 Å, where Cd had 2 S at 2.53 Å and 2 Se at 2.63 Å (of which 1 S is now 3.01 Å away), and lies 0.5 Å off the site. At a charge of 0, it has 1 S at 2.48 Å and 2 Se at 2.54 to 2.57 Å, where Cd had 2 S at 2.53 Å and 2 Se at 2.63 Å (of which 1 S is now 3.36 Å away), and lies 0.9 Å off the site.", "The charge +1 is stable by only 0.11 eV, which is within this method's error, so it may not be stable at all."], "on_the_method": {"known_error": "This sort of defect wasn't checked systematically, but donors' levels deeper than 0.1 eV were 0.3 eV from measured ones on average, and anion vacancies' 0.5 eV."}}, "run_times": {"this_property": ["Our DFT code, r²SCAN single point (24 atoms, 25 k-points): 76 s on 4 vCPUs (AMD EPYC).", "Our DFT code, r²SCAN single point (24 atoms, 75 k-points): 25 s on 16 vCPUs (AMD EPYC).", "Our DFT code, r²SCAN single point with band energies (24 atoms, 25 k-points, bands at 33 k-points): 31 s on 16 vCPUs (AMD EPYC).", "Our DFT code, r²SCAN single point with band energies (24 atoms, 25 k-points, bands at 4 k-points): 43 s on 4 vCPUs (AMD EPYC).", "Our DFT code, HSE06 single point (24 atoms, 32 k-points): 5.1 min on 32 vCPUs (AMD EPYC).", "Our DFT code, r²SCAN single point with band energies (24 atoms, 32 k-points, bands at 4 k-points): 32 s on 4 vCPUs (AMD EPYC).", "Our DFT code, r²SCAN DFPT Γ-point phonons, permittivity and Born charges with their ground state (24 atoms, 48 k-points, 160-point k-mesh for the density and further k-points of its own for the field's response): 8.0 min on 16 vCPUs (AMD EPYC).", "pydefect, finite-size charge corrections, 31 runs: 2 to 3 s each on 4 vCPUs, summing to 68 s.", "Its runs, timed or not, include those on the perfect crystal, and the semilocal search for the defect's structures."]}}